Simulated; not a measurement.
{"formula": "TlFe2AuI8", "space_group": "C2/m", "property": "electric field gradients and quadrupole couplings", "method": {"name": "r²SCAN+U+rVV10 (U = 2.5 eV on Fe)", "program": "dft", "known_error": "These runs use the DFT code's usual PAW data, as the ground state did."}, "notes": ["The gradients are for atoms at rest. Vzz is the tensor's principal value of largest size. A coupling is the size of eQVzz/h, for the isotope's tabulated quadrupole moment Q (Stone, IAEA, INDC(NDS)-0833, 2021). A site's number counts its element's sites in the structure's order.", "Spin–orbit coupling is left out, which can move the gradients at and beside Tl, Au and I. In our tests it moved some heavy elements' by next to nothing, and Bi's in Bi₂Se₃ by over half.", "We haven't compared a gradient at Tl with measurement, so the known error doesn't cover it.", "The gradients are those of the magnetic state, whose order, uneven filling of the orbitals or slight distortion can give a site a gradient or an asymmetry that the structure's symmetry forbids. Where it makes a site's atoms differ, the largest is given. An NQR line leaves out the hyperfine field of that order, which would split it.", "The remaining notes are on the crystal's structure and ground state.", "In our tests on five chlorides and bromides, the gap in r²SCAN with a U was up to 1.5 eV too narrow.", "r²SCAN+U+rVV10 can choose the wrong magnetic order, or give one to a crystal that really has none."], "caution": "The crystal's structure or ground state is in some doubt; see the notes after the results.", "values": {"sites": {"Tl": {"Vzz_1e21_V_per_m2": -8.93, "asymmetry": 0.17}, "Fe": {"Vzz_1e21_V_per_m2": -1.18, "asymmetry": 0.71}, "Au": {"Vzz_1e21_V_per_m2": -13.3, "asymmetry": 0.54, "Vzz_axis": "along a (towards a neighbouring I)", "isotope": "197Au", "quadrupole_coupling_size_MHz": 176, "highest_NQR_line_MHz": 92.1}, "I1": {"Vzz_1e21_V_per_m2": 42.7, "asymmetry": 0.78, "isotope": "127I", "quadrupole_coupling_size_MHz": 711, "highest_NQR_line_MHz": 195}, "I2": {"Vzz_1e21_V_per_m2": 34.0, "asymmetry": 0.26, "isotope": "127I", "quadrupole_coupling_size_MHz": 566, "highest_NQR_line_MHz": 168}, "I3": {"Vzz_1e21_V_per_m2": 36.8, "asymmetry": 0.35, "isotope": "127I", "quadrupole_coupling_size_MHz": 612, "highest_NQR_line_MHz": 180}}}, "structure": {"cell": {"a": 11.28, "b": 8.462, "c": 9.977, "beta": 96.46}, "sites": [["Tl", "2a", 0, 0, 0], ["Fe", "4i", 0.3802, 0, 0.7299], ["Au", "2c", 0, 0, 0.5], ["I", "4i", 0.242, 0, 0.5037], ["I", "4i", 0.2956, 0, 0.9556], ["I", "8j", -0.017, 0.2571, 0.2759]], "relaxed_in": "r²SCAN+U+rVV10 (U = 2.5 eV on Fe)", "starting_structure": "a calculated one from the Alexandria database"}, "ground_state": {"method": "r²SCAN+U+rVV10", "program": "dft", "energy_above_hull_meV_per_atom": 130, "magnetic_order": "antiferromagnetic"}, "notes_on_the_results": {"notes": ["By Löwdin's projections in the DFT code, Au's d orbitals hold 9.78 electrons, and dxy + dx²−y² − (dxz + dyz)/2 − dz² is +0.11, with z along the axis of Vzz. These counts move charge from anions to cations, so they compare only between sites with like neighbours, and to about 0.03 electron. A positive imbalance makes Vzz more positive, but uneven p orbitals, which aren't counted, often outweigh it.", "The gradient at Au is less sure than the known error says. Those of linear gold(I) were 11 to 38% too small, and those of square-planar gold(III) up to 1.9 mm/s off, most of all where the measured one is near zero.", "The remaining notes are on the crystal's structure and ground state.", "The crystal's relaxation moved far from the starting structure.", "The electrons with a U may settle in several states, and this is the lowest that a search found in this cell.", "The ground state's band edges weren't searched for again with spin–orbit coupling, so its gap with that may be too wide."]}, "run_times": {"this_property": ["r²SCAN+U+rVV10 single point with electric field gradients (24 atoms, 48 k-points, spin-polarised): 68 s on 16 vCPUs (Intel Xeon).", "r²SCAN+U+rVV10 single point (24 atoms, 48 k-points, spin-polarised): 2.8 min on 16 vCPUs (Intel Xeon).", "Together these used 63 vCPU-minutes."]}}